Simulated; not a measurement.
{"formula": "RhPt2B", "space_group": "Cm", "property": "orbital make-up of the electronic states", "method": {"name": "r²SCAN, with Löwdin's projections of the states", "program": "our DFT code", "known_error": "In our tests on 61 crystals, our DFT code and VASP agreed within 0.05 eV on a centre and 1 point on a share nine times in ten, but another choice of orbitals often changes a share by 10 to 60% of itself, and typically moves a centre by 0.1 eV, or by 0.3 for an early metal's d and 0.7 for a metal's p."}, "notes": ["Our DFT code projects the states on free atoms' orbitals, made orthogonal by Löwdin's method, and our own script averages over energy, so counts and shares are approximate.", "A shell's centre is the mean energy of the middle 80% of its filled states, over all its element's atoms, and its marks are the means around their 10% and 90% points. Its count includes its share of the bonds, so a formally empty shell has one too.", "Energies are from the Fermi level, and states are counted down to −12 eV, or −17 for B 2p. A shell may have gaps between its marks, so its centre is a mean and needn't be a level. Weight in a distant band can pull a mark far out, and the centre too.", "Densities of states are of both spins, and are converged to about 5%, except beside narrow peaks and in dips. Those at the Fermi level are averaged over about 0.1 eV, so beside a steep edge they take in its tail.", "The rest of the states lies in shells that aren't named, such as most elements' outer s, or in no orbital, as between the atoms. Most metals' empty p shells aren't projected on, so their neighbours' counts and shares take in part of that weight.", "These states are calculated without spin–orbit coupling, which would split Pt 5d."], "values": {"filled_shells": {"Rh 4d": {"electrons_per_atom": 8.2, "centre_eV": -2.55, "lower_mark_eV": -5.7, "upper_mark_eV": -0.4}, "Pt 5d": {"electrons_per_atom": 8.9, "centre_eV": -3.75, "lower_mark_eV": -6.5, "upper_mark_eV": -1.0}, "B 2p": {"electrons_per_atom": 2.4, "centre_eV": -5.5, "lower_mark_eV": -7.9, "upper_mark_eV": -2.1}}, "states_at_the_fermi_level_per_eV_per_atom": 0.61, "mean_states_per_eV_per_atom_in_ranges_from_the_fermi_level": {"−1.5 to 0 eV": 0.99, "−0.3 to 0 eV": 0.79, "0 to 0.3 eV": 0.52, "0 to 1.5 eV": 0.4}, "shares_at_the_fermi_level_percent": {"Pt 5d": 47, "Rh 4d": 41, "B 2p": 4, "the rest": 8}, "states_at_the_fermi_level_per_eV_per_atom_of_its_element": {"Rh 4d": 1.0, "Pt 5d": 0.57, "B 2p": 0.099}}, "structure": {"cell": {"a": 9.137, "b": 2.793, "c": 4.784, "beta": 121.23}, "sites": [["Rh", "2a", 0, 0, 0], ["Pt", "2a", 0.1808, 0, 0.6752], ["Pt", "2a", 0.3627, 0, 0.365], ["B", "2a", 0.6764, 0, 0.0187]], "relaxed_in": "r²SCAN", "starting_structure": "a calculated one from the Alexandria database"}, "ground_state": {"method": "r²SCAN", "program": "our DFT code", "energy_above_hull_meV_per_atom": 87, "magnetic_order": "none"}, "notes_on_the_results": {"notes": ["Within 1.5 eV of the Fermi level the density of states, per eV and atom and averaged over about 0.1 eV, is highest (1.31) at −0.40 eV. Within 1.5 eV of the Fermi level it is lowest (0.32) at the upper end of that range."]}, "run_times": {"this_property": ["Our DFT code, r²SCAN single point with density of states (4 atoms, 1,521 k-points, 10,000-point k-mesh for the density of states): 53 s on 16 vCPUs (Intel Xeon)."]}}